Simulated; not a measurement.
{"formula": "K2AgVCl6", "space_group": "C2/m", "property": "effective masses", "method": {"name": "r²SCAN+U+rVV10 without spin–orbit coupling or phonons, as the bare bands' conductivity masses, averaged over each edge's carriers at 300 K", "program": "The DFT code and BoltzTraP2 26.3.1"}, "notes": ["A carrier's mass is the harmonic mean over directions.", "The distance to the next band is the least at one k-point, among the states within 0.1 eV of the edge.", "The moments are held in their order, which a real crystal may have lost at 300 K. Another order, even of nearly the same energy, can halve or double a heavy mass.", "Values are capped at 50 mₑ. A heavier mass is only rough, and the interpolation's noise can make it far too light.", "These masses can depend strongly on the U, and with the same U two codes differed by a quarter in one of our tests. Real carriers in such a crystal may hop as small polarons, which are left out.", "The remaining notes are on the crystal's structure and ground state.", "In our tests on five chlorides and bromides, the gap in r²SCAN with a U was up to 1.5 eV too narrow.", "r²SCAN+U+rVV10 can choose the wrong magnetic order, or give one to a crystal that really has none.", "With a U, an order of the d orbitals can distort a crystal far more than it really does."], "caution": "Some of these results are doubtful; see the notes after them.", "structure": {"cell": {"a": 11.605, "b": 6.84, "c": 6.613, "beta": 103.7}, "sites": [["K", "4i", 0.328, 0, 0.2625], ["Ag", "2a", 0, 0, 0], ["V", "2c", 0, 0, 0.5], ["Cl", "4i", 0.1716, 0, 0.7985], ["Cl", "8j", 0.088, 0.2458, 0.3302]], "relaxed_in": "r²SCAN+U+rVV10 (U = 1 eV on V)", "starting_structure": "a calculated one, made by putting other elements into a structure from the Materials Project or the Crystallography Open Database and relaxing it with the learned potential PET-OMat"}, "values": {"electron_mass_mₑ": 7.9, "electron_masses_by_direction_mₑ": {"along b": 2.8, "along a": 37, "normal to the ab plane": "over 50"}, "electron_density_of_states_mass_mₑ": 7.3, "effective_density_of_conduction_states_at_300_K_per_cm3": 5e+20, "distance_to_the_next_conduction_band_of_its_spin_eV": 1.24, "hole_mass_mₑ": 14, "hole_masses_by_direction_mₑ": {"at 11° from a": 10, "along b": 11, "at 11° from the normal to the ab plane": 34}, "hole_density_of_states_mass_mₑ": 16, "effective_density_of_valence_states_at_300_K_per_cm3": 1.7e+21, "distance_to_the_next_valence_band_of_its_spin_eV": 0.0}, "ground_state": {"method": "r²SCAN+U+rVV10", "program": "dft", "energy_above_hull_meV_per_atom": 22, "magnetic_order": "antiferromagnetic", "kind_of_order_is_decided_in_this_method": false}, "notes_on_the_results": {"notes": ["Electrons: 2.84 mₑ along b, 36.7 along a and 3800 normal to the ab plane, with a harmonic mean of 7.89. Their density-of-states mass, with all bands and valleys, is 7.31 mₑ. At the edge's own wavevector, the next band of its spin lies 1.25 eV higher. Among the states within 0.1 eV of the edge, that vertical distance falls to about 1.24 eV.", "The gap of these bands, 1.26 eV, is well under HSE06's, 2.63, but HSE06 can overstate the gaps of such compounds, so either may be the nearer.", "The magnetic cell is twice as large as the crystal's primitive cell. That folds the bands, so the next band can be the same one, brought from another wavevector.", "The remaining notes are on the crystal's structure and ground state.", "The crystal's relaxation began in space group P-3m1 with 10 atoms in the primitive cell, and didn't keep that symmetry.", "Another structure of this formula, one from Alexandria in space group P-1, lies 17 meV per atom below the crystal.", "The magnetic order is undecided, since the lowest states are too close to rank with confidence.", "The gap depends on the order: in r²SCAN+U+rVV10 and on the same k-points, another state, with a net moment of 2.0 μB per formula unit, has a gap that is 0.06 eV narrower."], "on_the_method": {"known_error": "We have no test on magnets or on bands as narrow as its electrons' and holes', whose masses depend strongly on the functional and the U, and whose real carriers often hop as small polarons."}}, "run_times": {"this_property": ["r²SCAN+U+rVV10 single point with band energies, 5 runs (20 atoms, 98 k-points, spin-polarised): from 29 s (bands at 1 k-point) to 3.1 min (bands at 320 k-points) on 16 vCPUs (Intel Xeon), summing to 8.7 min.", "BoltzTraP2, band interpolation and Boltzmann transport (20 atoms, 14 bands, 222 irreducible k-points): 6 s on 4 vCPUs (Intel Xeon).", "Together these used 2.3 vCPU-hours."]}}